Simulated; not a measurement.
{"formula": "ZnSiN2", "space_group": "Pna2_1", "property": "relaxed structure and ground state", "method": {"name": "r²SCAN+rVV10", "program": "dft", "in_general": "The crystal is relaxed with density functional theory in a plane-wave PAW code, using r²SCAN+rVV10, with spin. That is r²SCAN, a meta-GGA functional, with the nonlocal rVV10 term for dispersion forces. DFT starts from a learned potential's guess (PET-MAD or PET-OMat) where that lies near the starting structure, and from the starting structure too where the guess goes far. A few collinear magnetic orders are tried wherever a moment survives, and the relaxation keeps the starting symmetry unless such an order lowers it. All this is at 0 K, for perfectly ordered crystals, without zero-point energy, spin–orbit coupling or a Hubbard U."}, "values": {"volume_Å3_per_atom": 10.22, "density_g_per_cm3": 4.94, "formation_energy_eV_per_atom": -1.024, "cohesive_energy_eV_per_atom": 5.05, "band_gap_eV": 3.89, "least_direct_gap_eV": 4.15, "magnetic_order": "none"}, "structure": {"cell": {"a": 5.224, "b": 6.241, "c": 5.014}, "sites": [["Zn", "4a", 0.0834, 0.1245, 0], ["Si", "4a", 0.0729, 0.6251, 0.0008], ["N", "4a", 0.0558, 0.5991, 0.3469], ["N", "4a", 0.1073, 0.1516, 0.405]], "relaxed_in": "r²SCAN+rVV10", "starting_structure": "a calculated one from the Materials Project", "before_relaxation": {"space_group": "Pna2_1", "cell": {"a": 5.239, "b": 6.252, "c": 5.025}, "sites": [["Zn", "4a", 0.0835, 0.1244, 0], ["Si", "4a", 0.0727, 0.6251, 0.0006], ["N", "4a", 0.0557, 0.5985, 0.3462], ["N", "4a", 0.108, 0.1522, 0.4054]]}}, "notes_on_the_results": {"notes": ["Relaxed ZnSiN₂: space group Pna2_1, 16 atoms in the primitive cell, 10.22 Å³ per atom, 4.94 g/cm³", "Neighbours: Zn has 4 N (1 at 2.02, 2 at 2.04 and 1 at 2.05 Å) [ZnN₄ tetrahedron, angles 105 to 117°]. Si has 4 N (1 at 1.73 and 3 at 1.75 Å) [SiN₄ tetrahedron]. N1 has 2 Si at 1.73 and 1.75 Å (123° apart) and 2 Zn at 2.02 and 2.04 Å. N2 has 2 Si at 1.75 Å (121° apart) and 2 Zn at 2.04 and 2.05 Å. The shortest Zn–Si distance is 2.99 Å, Si–Si 3.04 Å and Zn–Zn 3.05 Å.", "Formation energy: −1.024 eV per atom, from hcp Zn (space group P6_3/mmc), Si (space group Fd-3m) and N₂ molecules.", "Magnetism: no moments survive from a start with parallel spins.", "Band gap (r²SCAN+rVV10): 3.89 eV, indirect, from the zone-boundary point k = (0, 0.5, 0.5) to Γ. The least direct gap is 4.15 eV, at Γ. Here k is in the reciprocal axes of the conventional cell."]}, "run_times": {"this_calculation": ["r²SCAN+rVV10 single point, 2 runs (16 atoms): 16 s (72 k-points, spin-polarised) and 26 s (240 k-points) on 4 vCPUs (Intel Xeon).", "r²SCAN+rVV10 relaxation (16 atoms, 72 k-points, 5 steps): 9 s on 4 vCPUs (AMD EPYC).", "r²SCAN+rVV10 single point with band energies (16 atoms, 72 k-points, bands at 93 k-points): 13 s on 16 vCPUs (Intel Xeon).", "r²SCAN+rVV10 single point with band energies, 3 runs (16 atoms, 72 k-points): from 6 s (bands at 17 k-points) to 15 s (bands at 25 k-points) on 4 vCPUs, summing to 35 s.", "Together these used 9.2 vCPU-minutes."]}}